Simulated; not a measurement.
{"formula": "MoRuP", "space_group": "P-62m", "property": "magnetic ordering temperature, exchange couplings and magnons", "method": {"name": "r²SCAN linear response, with a classical Monte Carlo", "program": "The DFT code and UppASD 6.0.2"}, "notes": ["The spins are turned slightly, with all the electrons free to relax, and the energy is mapped on E = −Σ J e·e over pairs of unit vectors, so a positive J favours parallel spins.", "The model leaves out anisotropy, which can hold a collinear order against a small gain.", "The Curie–Weiss temperature is much rougher than an ordering temperature, and can have the wrong sign where couplings compete.", "A coupling's neighbours are the number of such pairs that an atom of its first site has, on average."], "caution": "Some of these results are doubtful; see the notes after them.", "structure": {"cell": {"a": 6.055, "c": 3.839}, "sites": [["Mo", "3f", 0.4054, 0, 0], ["Ru", "3g", 0.7383, 0, 0.5], ["P", "1a", 0, 0, 0], ["P", "2d", "1/3", "2/3", 0.5]], "relaxed_in": "r²SCAN", "starting_structure": "a calculated one from the Materials Project"}, "values": {"curie_temperature_K": null, "mean_field_temperature_K": null, "curie_weiss_temperature_K": 51, "model_keeps_the_order": false, "magnon_bandwidth_meV": null, "mean_spins_with_what_they_induce_μB": {"Mo": 0.61}, "chief_couplings": [{"pair": "Mo–Mo", "distance_Å": 3.19, "neighbours": 4, "spins": "67% opposed", "J_meV": {"from": -1.99, "to": -1.31}}, {"pair": "Mo–Mo", "distance_Å": 3.84, "neighbours": 2, "spins": "parallel", "J_meV": 3.81}, {"pair": "Mo–Mo", "distance_Å": 4.25, "neighbours": 1.33, "spins": "opposed", "J_meV": 0.67}, {"pair": "Mo–Mo", "distance_Å": 4.25, "neighbours": 0.667, "spins": "parallel", "J_meV": -0.34}, {"pair": "Mo–Mo", "distance_Å": 4.99, "neighbours": 8, "spins": "67% opposed", "J_meV": 0.31}, {"pair": "Mo–Mo", "distance_Å": 5.73, "neighbours": 1.33, "spins": "parallel", "J_meV": 0.9}, {"pair": "Mo–Mo", "distance_Å": 5.73, "neighbours": 2.67, "spins": "opposed", "J_meV": 0.49}, {"pair": "Mo–Mo", "distance_Å": 6.06, "neighbours": 2.67, "spins": "parallel", "J_meV": 1.51}, {"pair": "Mo–Mo", "distance_Å": 6.06, "neighbours": 2.67, "spins": "parallel", "J_meV": 0.72}, {"pair": "Mo–Mo", "distance_Å": 6.06, "neighbours": 0.667, "spins": "parallel", "J_meV": 0.04}, {"pair": "Mo–Mo", "distance_Å": 6.24, "neighbours": 2, "spins": "67% opposed", "J_meV": -1.01}]}, "ground_state": {"method": "r²SCAN", "program": "dft", "energy_above_hull_meV_per_atom": 43, "magnetic_order": "ferrimagnetic", "kind_of_order_is_decided_in_this_method": false}, "notes_on_the_results": {"notes": ["In this calculation it is a metal.", "All of one atom's couplings add up to: Mo +17.8 meV. In such a sum each counts as positive where it favours this order. The model fades them out between 12 and 24 Å, and each sum is of the faded ones, though the chief couplings are given whole. Pairs that the crystal's symmetry relates have different couplings in this order, which no Heisenberg model on a rigid lattice would give. The couplings are therefore averaged, and then add up to: Mo +15.9 meV. In the model, parallel spins lie 1.3 meV per spin above this order, with the structure held.", "Cooled in UppASD, the model ends in a spiral or canted state, 0.60 meV per spin below this order. That gain is 7.0% of the cooled state's energy. In that state the Mo–Mo pairs at 3.19 Å that are opposed in this order have a mean cosine of −0.08, and the Mo–Mo pairs at 3.19 Å that are parallel in this order have a mean cosine of −0.18. That is for the averaged couplings. With those that were calculated, a small turn lowers this order's energy.", "In a classical Monte Carlo (UppASD) the cooled state orders at 42 K, against 67 K in mean field. Since that state isn't the collinear order that was calculated, neither of its temperatures is given as a value. Couplings from small turns may not hold so far from the calculated order, so they suggest only that turning some spins would lower it. Moments this small change their size as they turn, which the model leaves out, so the temperatures may be wrong by a factor of two or more. In a ferrimagnet the Curie–Weiss temperature describes only the susceptibility far above the transition, and says little about the transition itself.", "The response is on a k-mesh of 832 points, with a smearing of 0.1 eV.", "A metal's distant couplings converge slowly. In our test on 142 metals of up to 16 atoms, by the force theorem, a k-mesh 1.5 times as fine, with the couplings faded out by 36 Å, changed the mean-field temperature by a median 1%. It changed those stiffnesses and magnon speeds that we would give as values by a median 3%, and one in ten by over 14%, and it reversed the order's stability against small turns in 9 of the metals.", "The remaining notes are on the crystal's structure and ground state.", "The crystal lies 43 meV per atom above another structure of this formula, a measured one (COD 1532784) in space group Pnma.", "The magnetic order is undecided, since the lowest states are too close to rank with confidence. DFT often gives a metal weak moments that the real one lacks, so this one's may not be real."]}, "run_times": {"this_property": ["r²SCAN single point (9 atoms, 120 k-points, spin-polarised, light settings): 14 s on 4 vCPUs (Intel Xeon).", "r²SCAN single point with exchange couplings (9 atoms, 832 k-points, spin-polarised): 11 min on 16 vCPUs (Intel Xeon).", "UppASD, classical Heisenberg Monte Carlo temperature scan with the model's ground state (3 spins and 2,121 couplings per cell, supercells of some thousands of spins): 13 min on 4 vCPUs (AMD EPYC).", "Together these used 3.8 vCPU-hours."]}}